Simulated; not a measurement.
{"material": "amorphous Bi₅₃Ti₃₀Si₁₇ oxide", "family": "optical oxide films and glasses", "design": {"base": "Bi", "second": "Ti", "second_percent": 30, "third": "Si", "third_percent": 17, "fourth": null, "fourth_percent": 0}, "nominal_atomic_percent": {"Bi": 19.38, "O": 63.44, "Si": 6.22, "Ti": 10.97}, "method": "One cell of this glass, which learned potentials quenched from the melt and DFT then relaxed. One cell's values scatter about the glass's. Springs kept the hot anions from pairing. So fast a quench leaves more disorder than a real glass has, and the composition may really crystallise or unmix. VASP then calculated the cells in r²SCAN+rVV10 at one k-point, without spin. A cell counts as relaxed if no force is over 0.15 eV/Å. A learned potential proposes how the ions follow a strain or a field, and directions in which it slides are pinned. That can leave one cell's modulus a fifth too high. The moduli are Voigt's averages, an upper bound. Neighbours are counted within 1.32 times the cation's usual distance to its three nearest anions, and their means are over the cations. The mean bond length averages each kind of bond's median. The formation energy is from the elements' crystals and molecules, whose runs had their own cutoff and k-meshes, with no correction. The electrons' responses are plain r²SCAN's. ε∞ and the Born charges are from our DFT code, by perturbation theory on a 3×3×3 mesh, and the ions' part of κ from its r²SCAN+rVV10 forces at one k-point. For the charges and the ions' part, our DFT code first relaxed each cell's atoms and volume again, in r²SCAN+rVV10. ε∞, the other values and any relaxed structure shown are of the cells as VASP had relaxed them. The spectrum is VASP's, of independent electrons on a 2×2×2 mesh, with the empty bands raised by HSE06's shift. Tauc's line is fitted where α is 30,000 to 200,000 per cm, and no gap is given where it ends well below the cells' lowest transitions. The index is at 633 nm, from our DFT code's ε∞, with that spectrum's dispersion.", "check_against_measurements": {"summary": "Against measurements on dense films and bulk glasses of oxides and oxynitrides, this method's mean error, and its root-mean-square error in a change, were: density 1% low and 5% (45 cases); Young's modulus 18% low and 21% (29 cases); index 1% high and 3% (34 cases); dielectric constant κ 3% low and 37% (76 cases); Tauc gap 13% low and 23% (31 cases, and 1 with no value). Over amorphous materials of all sorts, they were 1% high and 2% for 50 bond lengths, and 1% high and 13% for 53 coordination numbers. No formation energy or thermal conductivity was compared. Those cases had ε∞, the Born charges and the forces from VASP, so the index and κ with our DFT code's haven't been compared with measurements.", "properties": {"density": {"bar": "met", "least_change_taken_as_resolved": "12%"}, "Young's modulus": {"bar": "missed, with an error in a change of 21% (23% among films), against a bar of 11% and 64% for predicting no change", "least_change_taken_as_resolved": "26%"}, "refractive index": {"bar": "missed, with an error in a change of 4.1% among films, against a bar of 3.5% and 19% for predicting no change", "least_change_taken_as_resolved": "7%"}, "dielectric constant κ": {"bar": "missed, with an error in a change of 37% (45% among films), against a bar of 15% and 90% for predicting no change", "least_change_taken_as_resolved": "57%"}, "Tauc gap": {"bar": "missed, with an error in a change of 23%, against a bar of 9% and 39% for predicting no change", "least_change_taken_as_resolved": "26%"}, "mean bond length": {"bar": "missed, with an error in a change of 2.7% among films, against a bar of 2% and 22% for predicting no change", "least_change_taken_as_resolved": "4%"}, "mean coordination number": {"bar": "missed, with an error in a change of 13% (15% among films), against a bar of 10% and 69% for predicting no change", "least_change_taken_as_resolved": "17%"}}}, "atoms_in_the_cell": {"Bi": 20, "O": 66, "Si": 7, "Ti": 11}, "density_g_per_cm3": 6.251, "youngs_modulus_gpa": 53.661, "mean_coordination": 5.184, "mean_bond_length_angstrom": 2.106, "formation_energy_ev_per_atom": -2.292, "static_dielectric_constant": 22.503, "refractive_index": 2.178, "tauc_gap_ev": 3.916, "bulk_modulus_gpa": 38.918, "shear_modulus_gpa": 21.123, "electronic_dielectric_constant": 4.493, "hse06_gap_between_levels_at_gamma_ev": 3.993, "failures": [], "structure_from_the_learned_potential": {"cubic_cell_side_angstrom": 11.75, "positions_angstrom": {"Bi": [[5.327, 3.415, 9.403], [5.476, 2.703, 1.522], [8.798, 10.4, 2.601], [3.977, 6.793, 6.658], [4.261, 6.421, 11.716], [9.618, 2.565, 8.843], [1.969, 10.83, 10.805], [7.297, 6.699, 10.537], [1.105, 8.594, 5.677], [0.252, 8.637, 1.653], [8.059, 0.779, 5.411], [11.39, 11.324, 7.426], [10.9, 5.291, 0.971], [8.638, 9.335, 6.345], [8.849, 2.012, 1.51], [5.246, 10.062, 4.486], [8.043, 4.452, 4.558], [3.782, 11.645, 7.665], [2.748, 4.204, 3.491], [1.14, 6.659, 9.905]], "O": [[10.886, 2.437, 1.389], [7.288, 11.252, 7.391], [3.345, 6.329, 3.128], [3.383, 11.665, 0.472], [6.538, 6.286, 0.729], [4.707, 4.141, 7.528], [3.814, 10.341, 9.607], [1.909, 0.409, 9.021], [7.582, 10.359, 4.624], [5.649, 8.2, 10.793], [0.052, 3.98, 5.458], [1.656, 3.991, 7.666], [8.842, 4.175, 2.591], [8.571, 5.019, 9.207], [0.228, 6.978, 0.247], [7.548, 2.025, 8.435], [2.528, 8.343, 1.239], [5.122, 8.119, 3.006], [10.077, 8.568, 4.887], [0.406, 8.808, 9.73], [9.626, 1.844, 10.905], [3.655, 1.793, 2.774], [1.618, 6.801, 7.355], [10.904, 4.995, 10.5], [7.083, 5.751, 3.002], [11.546, 1.573, 4.405], [4.768, 4.398, 2.632], [10.713, 7.087, 2.74], [3.014, 2.955, 9.682], [9.26, 6.083, 4.865], [1.518, 0.068, 2.549], [9.741, 9.756, 10.414], [4.246, 3.584, 11.75], [3.875, 2.985, 4.959], [11.729, 1.852, 7.07], [0.227, 2.508, 9.749], [9.521, 2.618, 5.754], [3.391, 10.093, 3.239], [7.137, 3.863, 0.754], [7.542, 11.664, 10.04], [5.0, 0.356, 5.654], [9.983, 0.378, 8.844], [5.464, 5.559, 10.026], [8.812, 0.628, 3.323], [0.038, 0.155, 11.416], [2.947, 1.842, 7.193], [3.152, 7.508, 10.034], [8.92, 5.923, 0.649], [10.976, 5.406, 7.905], [6.47, 2.357, 3.911], [0.036, 6.625, 5.218], [10.366, 9.288, 7.86], [5.253, 11.703, 3.075], [9.968, 7.268, 9.499], [3.225, 8.268, 5.303], [5.003, 8.455, 7.799], [5.336, 0.858, 8.721], [8.982, 11.554, 0.71], [0.972, 10.903, 5.283], [2.564, 5.055, 5.557], [10.847, 10.486, 2.985], [2.358, 5.134, 11.18], [5.493, 6.249, 5.115], [9.753, 11.19, 6.004], [1.27, 8.39, 3.534], [1.624, 2.679, 0.248]], "Si": [[6.958, 0.491, 8.617], [10.058, 5.631, 9.251], [2.701, 3.541, 11.186], [10.425, 7.058, 4.37], [7.682, 5.225, 1.521], [11.153, 2.533, 5.641], [10.564, 8.796, 9.406]], "Ti": [[0.263, 11.655, 3.818], [3.323, 11.739, 2.234], [0.636, 5.376, 6.641], [3.095, 8.252, 2.927], [1.482, 2.277, 8.507], [11.674, 1.894, 11.565], [3.266, 3.577, 6.617], [9.264, 11.56, 10.641], [4.485, 8.686, 9.487], [4.939, 1.527, 4.259], [5.286, 6.322, 3.383]]}}, "structure_relaxed_by_dft": {"cubic_cell_side_angstrom": 11.654, "positions_angstrom": {"Bi": [[5.366, 3.309, 9.317], [5.413, 2.634, 1.488], [8.724, 10.231, 2.723], [3.94, 6.739, 6.665], [4.327, 6.246, 11.568], [9.54, 2.534, 8.787], [1.945, 10.765, 10.774], [7.356, 6.685, 10.474], [1.121, 8.578, 5.591], [0.202, 8.638, 1.585], [7.944, 0.778, 5.423], [11.319, 11.261, 7.367], [10.848, 5.227, 1.068], [8.514, 9.273, 6.41], [8.77, 1.982, 1.57], [5.143, 9.932, 4.503], [7.95, 4.386, 4.583], [3.7, 11.512, 7.586], [2.677, 4.222, 3.414], [1.139, 6.543, 9.876]], "O": [[10.828, 2.456, 1.397], [7.204, 11.074, 7.398], [3.293, 6.34, 2.988], [3.54, 11.614, 0.415], [6.493, 6.199, 0.737], [4.715, 4.052, 7.435], [3.61, 10.15, 9.501], [1.821, 0.406, 8.932], [7.463, 10.263, 4.678], [5.563, 8.099, 10.779], [0.084, 3.995, 5.33], [1.656, 4.008, 7.594], [8.813, 4.153, 2.596], [8.487, 5.049, 9.171], [0.281, 6.906, 0.284], [7.432, 1.976, 8.355], [2.51, 8.475, 1.078], [5.098, 8.111, 2.969], [9.858, 8.566, 4.779], [0.497, 8.809, 9.74], [9.502, 1.865, 10.87], [3.585, 1.805, 2.733], [1.586, 6.82, 7.256], [10.826, 4.904, 10.46], [7.027, 5.695, 3.004], [11.476, 1.59, 4.317], [4.695, 4.399, 2.53], [10.562, 7.041, 2.709], [2.98, 2.892, 9.55], [9.13, 6.058, 4.907], [1.489, 0.038, 2.319], [9.673, 9.645, 10.384], [4.226, 3.573, 11.581], [3.814, 3.005, 4.867], [11.59, 1.9, 6.995], [0.174, 2.504, 9.659], [9.422, 2.658, 5.63], [3.325, 10.049, 3.23], [7.122, 3.781, 0.765], [7.51, 11.582, 10.042], [4.971, 0.413, 5.663], [9.909, 0.378, 8.785], [5.564, 5.472, 9.911], [8.749, 0.589, 3.389], [11.446, 0.107, 11.263], [2.863, 1.813, 7.074], [3.221, 7.244, 9.794], [8.868, 5.877, 0.655], [10.888, 5.315, 7.836], [6.402, 2.362, 3.812], [11.633, 6.644, 5.179], [10.359, 9.215, 7.824], [5.212, 11.619, 3.071], [10.008, 7.204, 9.467], [3.245, 8.262, 5.317], [5.068, 8.406, 7.752], [5.25, 0.763, 8.729], [8.902, 11.417, 0.798], [1.079, 10.883, 5.162], [2.542, 5.077, 5.493], [10.809, 10.399, 2.978], [2.202, 4.986, 11.137], [5.38, 6.17, 5.048], [9.638, 11.114, 5.994], [1.278, 8.304, 3.423], [1.669, 2.444, 0.204]], "Si": [[6.885, 0.425, 8.622], [10.017, 5.568, 9.205], [2.659, 3.433, 11.066], [10.258, 7.043, 4.336], [7.645, 5.153, 1.536], [11.056, 2.561, 5.538], [10.563, 8.748, 9.38]], "Ti": [[0.333, 11.602, 3.708], [3.326, 0.005, 2.162], [0.635, 5.381, 6.549], [3.066, 8.249, 2.749], [1.447, 2.282, 8.418], [11.536, 1.857, 11.47], [3.241, 3.558, 6.546], [9.268, 11.46, 10.669], [4.458, 8.56, 9.42], [4.879, 1.522, 4.228], [5.233, 6.286, 3.316]]}}, "run_times": ["r²SCAN response to a field in our DFT code, 8 runs (96 to 104 atoms): 32 to 43 s each on one H100.", "r²SCAN+rVV10 relaxation in our DFT code, 4 runs (96 to 104 atoms): 54 to 683 s each on 8 vCPUs (AMD EPYC, Intel Xeon).", "r²SCAN+rVV10 force constants in our DFT code, along moves proposed by the learned potential PET-MAD-S 1.6, 4 runs (96 to 104 atoms): 415 to 1,016 s each on 8 vCPUs (Intel Xeon)."]}